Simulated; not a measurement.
{"formula": "Sr3Ga3TaSi2O14", "space_group": "P321", "property": "the electronic and static permittivities, Born charges and optical vibrations at Γ", "method": {"name": "the dielectric response, starting from the crystal as relaxed in B3LYP", "program": "our DFT code", "run_in": "B3LYP", "by_quantity": ["birefringence: B3LYP, of the electrons alone, at long wavelengths; in size", "refractive index: B3LYP, of the electrons alone, at long wavelengths"], "in_general": "Perturbation theory gives the electronic permittivity and, except in most magnets, the Born charges. Where it can't take the ground state's functional, another stands in. Harmonic vibrations give the ions' part. Against measurements, r²SCAN's electronic permittivity was typically 5% off (HSE06's 2%), at worst 31% high or 66% low, and the top frequency 3%. Across 120 crystals, r²SCAN's static permittivity was typically 4% off below 20, and 21% above. Our DFT code gives the electrons' response and force constants. A repeat uses VASP. Our own scripts take slopes where runs give only forces or Berry phases, impose symmetry and sum rules, find the modes, and apply Gonze and Lee's formulas.", "caveats": ["Our DFT code calculated the response to a field and the vibrations at Γ by perturbation theory in B3LYP, for the relaxed crystal. The force constants come from a coarser k-mesh than usual, and are corrected by the change that r²SCAN shows between the two. The field's k-mesh was a little too coarse. So the response is corrected by two thirds of the change that r²SCAN shows from that mesh to a converged one, since HSE06's electronic permittivity changed by about that share in our tests.", "Those differ slightly, which adds to the error of any difference between the runs, and can by itself fail a check."]}, "values": {"electronic_permittivity": 3.08, "static_permittivity": 13.4, "refractive_index": 1.756, "birefringence": 0.051, "lowest_optical_vibration_at_Γ_in_cm⁻¹": 54, "highest_vibration_at_Γ_without_the_longitudinal_shift_in_cm⁻¹": 991, "highest_vibration_at_Γ_with_the_longitudinal_shift_in_cm⁻¹": 1028}, "structure": {"cell": {"a": 8.413, "c": 5.113}, "sites": [["Sr", "3e", 0.4248, 0, 0], ["Ga", "3f", 0.7418, 0, 0.5], ["Ta", "1a", 0, 0, 0], ["Si", "2d", "1/3", "2/3", 0.5348], ["O", "2d", "1/3", "2/3", 0.2227], ["O", "6g", 0.099, 0.2207, 0.2299], ["O", "6g", 0.1655, 0.6875, 0.666]], "relaxed_in": "B3LYP", "starting_structure": "a measured one from the Crystallography Open Database"}, "notes_on_the_results": {"notes": ["Our DFT code calculated the response to a field and the vibrations at Γ by perturbation theory in B3LYP, for the relaxed crystal. The force constants come from a coarser k-mesh than usual, and are corrected by the change that r²SCAN shows between the two. The field's k-mesh was a little too coarse. So the response is corrected by two thirds of the change that r²SCAN shows from that mesh to a converged one, since HSE06's electronic permittivity changed by about that share in our tests. Uncorrected, its mean is 3.07.", "Electronic permittivity ε∞, with the ions held: 3.02 in the plane of a and b and 3.20 along c, with a mean of 3.08. Well below the gap and above the vibrations, the mean gives a refractive index of 1.756, and the birefringence is 0.051, with the higher index for a field along c.", "Born charges in e, as means over directions, with their range over an element's sites: Sr +2.51, Ga +2.98, Ta +5.99, Si +3.14, O −2.21 to −1.83.", "Static permittivity, with the ions free and the cell held: 12.1 in the plane of a and b and 16.0 along c, with a mean of 13.4. Of the 10.3 that the ions add to the mean, 1.81 comes from the vibration at 54 cm⁻¹ (kinetic energy 71% O and 21% Sr), 1.50 from that at 176 cm⁻¹ (51% O, 20% Sr and 20% Ga) and 1.01 from that at 86 cm⁻¹ (83% Sr and 11% Ta). The polar vibrations' mean frequency, weighted by what each adds and taken over inverse squares, is 103 cm⁻¹.", "Optical vibrations at Γ, without the longitudinal shift, run from 54 to 991 cm⁻¹, and number 66. The lowest one's kinetic energy is 71% O and 21% Sr, and the highest one's 57% O and 43% Si. With the field that a long polar wave brings, the highest frequency in any direction is 1028 cm⁻¹."]}, "run_times": {"this_calculation": ["Our DFT code, B3LYP DFPT Γ-point phonons with their ground state (23 atoms, 16 k-points): 18 min on 16 vCPUs (AMD EPYC).", "Our DFT code, r²SCAN DFPT Γ-point phonons with their ground state, 2 runs (23 atoms): 37 s (36 k-points) and 39 s (16 k-points) on 16 vCPUs (AMD EPYC).", "Our DFT code, B3LYP single point (23 atoms, 9 k-points): 12 s on 16 vCPUs (AMD EPYC).", "Our DFT code, B3LYP DFPT permittivity and Born charges with their ground state (23 atoms, 9 k-points): 2.1 min on 16 vCPUs (AMD EPYC).", "Our DFT code, r²SCAN DFPT permittivity and Born charges with their ground state (23 atoms, 9 k-points): 59 s on 4 vCPUs (AMD EPYC).", "Our DFT code, r²SCAN DFPT permittivity and Born charges with their ground state (23 atoms, 36 k-points, 36-point k-mesh for the density and further k-points of its own for the field's response): 14 s on 16 vCPUs (AMD EPYC).", "Together these used 5.9 vCPU-hours."]}}